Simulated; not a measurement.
{"formula": "Sr2Pd4SnGe3", "space_group": "P-4m2", "property": "plasma frequency and Fermi velocity", "method": {"name": "r²SCAN", "program": "The DFT code and BoltzTraP2 26.3.1", "known_error": "In our tests on 28 metals, its plasma frequencies missed the measured ones by 13% in the median and were mostly too high, most of all in the magnets Fe and FeSn, at 1.7 and 2.6 times the measured."}, "notes": ["BoltzTraP2 interpolated the bands from 654 irreducible k-points. The sums over the Fermi surface are at 300 K, without spin–orbit coupling. The plasma frequency is Drude's, unscreened. All electrons are taken to have one mean free path λ, which isn't calculated. Correlations that make electrons heavier are left out."], "values": {"plasma_frequency_eV": 4.85, "rms_fermi_velocity_1e5_m_per_s": 6.44, "resistivity_times_mean_free_path_1e-16_ohm_m2": 13.8, "lowest_plasma_frequency_eV": 2.81, "highest_plasma_frequency_eV": 5.6, "resistivity_times_mean_free_path_along_best_axis_1e-16_ohm_m2": 10.2, "resistivity_times_mean_free_path_along_worst_axis_1e-16_ohm_m2": 44.8}, "structure": {"cell": {"a": 4.424, "c": 10.512}, "sites": [["Sr", "2g", 0, 0.5, 0.2436], ["Pd", "1a", 0, 0, 0], ["Pd", "1b", 0.5, 0.5, 0], ["Pd", "2g", 0, 0.5, 0.642], ["Sn", "1c", 0.5, 0.5, 0.5], ["Ge", "1d", 0, 0, 0.5], ["Ge", "2g", 0, 0.5, 0.8825]], "relaxed_in": "r²SCAN", "starting_structure": "a calculated one from the Alexandria database"}, "ground_state": {"method": "r²SCAN", "program": "dft", "energy_above_hull_meV_per_atom": 22, "magnetic_order": "none"}, "notes_on_the_results": {"notes": ["The plasma frequency is 5.60 eV in the ab plane and 2.81 along c, with a root mean square of 4.85. On their own k-mesh, these sums have 0.45 states per eV and atom at the Fermi level.", "The resistivity times λ is 10.2 × 10⁻¹⁶ Ω m² in the ab plane and 44.8 along c, with a harmonic mean of 13.8."]}, "run_times": {"this_property": ["r²SCAN single point with band energies (10 atoms, 256 k-points, bands at 50 k-points): 31 s on 4 vCPUs (AMD EPYC).", "r²SCAN single point with band energies, 6 runs (10 atoms, 256 k-points): from 17 s (bands at 252 k-points) to 44 s (bands at 320 k-points) on 16 vCPUs (AMD EPYC), summing to 3.2 min.", "BoltzTraP2, band interpolation and Boltzmann transport, 4 runs (10 atoms): from 4 s (7 bands, 50 irreducible k-points) to 7 s (8 bands, 654 irreducible k-points) on 4 vCPUs (AMD EPYC), summing to 20 s.", "Together these used 55 vCPU-minutes."]}}